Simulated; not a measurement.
{"what": "the Ga 2p and O 1s XPS lines at a defect", "defect": "a vacancy of O", "place": "3.1 Å into the β-Ga₂O₃ from interface 2, β-Ga₂O₃(-201) over amorphous Al₂O₃", "stack": "amorphous Al₂O₃ on β-Ga₂O₃(-201)", "series": ["XPS lines: the O vacancy in a stack of amorphous Al₂O₃ on β-Ga₂O₃(-201), by its depth at interface 2, β-Ga₂O₃(-201) over amorphous Al₂O₃"], "model": "The clean cell has 270 atoms and is 10.6 × 10.6 Å in the plane. It repeats 14 Å of β-Ga₂O₃ and 11 Å of amorphous Al₂O₃, with no vacuum. The periodic stack has 14 Å of β-Ga₂O₃(-201), at its own lattice, and 11 Å of amorphous Al₂O₃, with two abrupt interfaces and no hydrogen. The glass was melted and quenched between the crystal's faces, with springs to keep the crystal whole, on the learned potential NEP89, and then annealed on the learned potential PET-MAD, while a restraint kept the layers from polarising along the normal. This one was chosen from 8 that r²SCAN relaxed, by their energies, gaps, built-in fields and odd coordinations. r²SCAN aged it by keeping whichever of 350 local disturbances lowered it, and relaxed its atoms and its period. It keeps a mean in-plane tension of 4 GPa, the interfaces' own included. It is one model of many possible local structures. The Al₂O₃ has partly ordered, following the crystal, with its O in five planes, so it is no true glass, though its band edges are taken as the glass's.", "method": "XPS binding energies by ΔSCF in VASP 6.6.1, with plane waves to 420 eV and PAW potentials, in the screened hybrid HSE06, the meta-GGA r²SCAN and the GGA PBEsol, each self-consistent. A binding energy is the total energy with one core electron taken from one atom, less the ground state's, with the atoms held. The valence electrons relax about the hole. The hole is spherical and has no spin, and the other core electrons are frozen, so there are no multiplets, spin–orbit splittings, satellites or widths. The structures were relaxed beforehand in our DFT code's HSE06. The runs have the one k-point (¼, ¼, ¼). The electron leaves the cell, and the hole's periodic images are removed by this study's own solution of Komsa and Pasquarello's model, with the layers' calculated optical permittivities. That leaves a lone hole at its nearest interface, with the thick layer on each side going on for ever, and with any layer of under 8.5 Å between them as it is. No layer has free carriers. The defect has the lowest form that a search found near its site, from starts that were built by rule or proposed by learned potentials. It's named as it was built, and its bonds show what it became. Only a few of the added and near atoms have a hole. Most near ones were picked for a bond to an added atom or for the largest change of their potential in our DFT code, so they aren't typical. Each charge has the spin that a search for lower electronic states found in our DFT code, and keeps it with the hole. Of the charges that stayed at the defect, those given are up to three that HSE06 has lowest as the Fermi level crosses the upper half of the gap of β-Ga₂O₃, with the one at its top, and the neutral one of a bare O vacancy. None under −4 was tried, and those over +4 only for some impurities and added protons. The defect's own images are removed by that model too, with static permittivities, and its cell is lined up with the clean stack at the far atoms. The PAW files are Al_GW, Ga_d and O. VASP's warning from BRMIX comes once, as a charged cell's run starts from neutral atoms' densities, and is harmless there. Where mixing didn't settle, a run went on by direct minimisation, and any error from FEXCP is that first try's.", "known_errors": "Against measurements, this study's HSE06 values (r²SCAN's at metals) were off on average by 0.32 eV (28.4%) in 55 shifts of atoms at interfaces or defects (with the right sign in 50 of the 51 of 0.3 eV or more), 0.33 eV (12.1%) in 16 shifts between layers (with the right sign in 16 of the 16 of 0.3 eV or more) and 0.42 eV (42% of a typical shift of 1 eV) in 38 lines counted from another element's or from a metal's Fermi level. Our marks are 25% with nine right signs in ten for each of the first two groups, and 0.5 eV for the third. By those, the first misses. Without GeO₂'s values, whose miss led us to change Ge's PAW file, the first group was 0.29 eV (26.6%) off, and the first misses. 49 more measured values have no calculated one. A measured peak's assignment to a bonding is itself often inferred, and some were measured on another shell, as Ga's and Ge's 3d. Of the shifts in the first two groups, Ga's 6 were 0.39 eV (55%) off, too small; O's 12 were 0.50 eV (32.1%) off. As a test of the frozen core, HSE06's shifts between gas molecules were set against all-electron ΔSCF in PySCF: Ga 2p was, on average over 2 shifts, 0.08 eV (5%) too large; O 1s was, on average over 15 shifts, 0.02 eV (1%) off. In r²SCAN, a cell of twice the area moved six shifts in three clean stacks by up to 0.04 eV (4% of a shift of 1 eV), and a 4 × 4 mesh of k-points by up to 0.01. A shift between two layers includes this model's interface dipole. Its error can only be judged from the band offsets, which have the functional's own error too. In our DFT code's HSE06 its barrier for holes from β-Ga₂O₃ into amorphous Al₂O₃, as a mean over its interfaces, is 0.77 eV (14% of the latter layer's calculated gap) under the median of 3 laboratories' measurements, which span 0.8 eV. Over this study's defects the size checks average 0.02, 0.03 and 0.07 eV at charges 0, ±1 and ±2 (about 9, 3 and 6% of the initial-state changes), though far-reaching forms have none. At ±3 and ±4, where few have one, the correction for the defect's images averages 0.4 eV (25%). No higher charge has one, so those are the least sure. ", "conventions": "A shift is positive where the binding energy is higher, and counts from a layer's mean line in the clean stack: Ga 2p and O 1s from that of the β-Ga₂O₃. A mean line is that of the layer's regular inner atoms, with their mean initial state and the mean screening of up to three of them. A shift's initial-state part is that of the core's Kohn–Sham level in the ground state, and its final-state part is the rest, which comes from how the hole is screened. Each binding energy is calculated as a difference from the same line in a gas, and put on an absolute scale by the measured O 1s at 539.9 eV in H₂O (as given in Huang, J. Chem. Theory Comput., 20, 7990, 2024). A shift uses no measured value. The valence edge of β-Ga₂O₃ is its bulk's, at the layer's middle in the clean stack, in each functional's own bands, and a crystal's includes spin–orbit coupling. Its distance from this cell's last filled level is our DFT code's, with r²SCAN's for PBEsol. A measurement from the Fermi level is higher by that level's height over the edge. An IAO charge is an atom's charge in our DFT code's intrinsic atomic orbitals, in HSE06, without the hole. Atoms keep their numbers in the clean stack. A depth counts from the plane that divides two layers, which an interface's own atoms can lie on either side of. Interface 1 is β-Ga₂O₃(-201) under amorphous Al₂O₃. Interface 2 is β-Ga₂O₃(-201) over amorphous Al₂O₃. Added atoms follow the last. A change is an atom's binding energy with the defect, less its own in the clean stack. Places in Å count from the defect's centre, with z across the layers. A size check is what a cell of twice the area, relaxed again, would add to a line's initial-state part, going by the potential at that atom in our DFT code's HSE06. The values don't include it.", "mean_lines_of_the_clean_stack": [{"line": "Ga 2p", "layer": "β-Ga₂O₃", "inner_atoms": 30, "of_which_a_hole_counts_in_the_mean": 1, "shift_eV": "the zero", "Ga 2p binding energy from the valence edge of β-Ga₂O₃, less that of gaseous GaCl₃ from the vacuum, eV": {"HSE06": -11.45, "r²SCAN": -10.65, "PBEsol": -10.38}, "standard_deviation_of_their_initial_state_shifts_in_PBEsol_eV": 0.08, "slope_of_the_layer's_initial_state_shifts_along_z_in_PBEsol_eV_per_nm": -0.03, "part of the line that is screening by the other layers, in the continuum model, eV": 0.02}, {"line": "O 1s", "layer": "β-Ga₂O₃", "inner_atoms": 60, "of_which_a_hole_counts_in_the_mean": 3, "shift_eV": "the zero", "O 1s binding energy from the valence edge of β-Ga₂O₃, eV": {"HSE06": 527.69, "r²SCAN": 528.56, "PBEsol": 528.88}, "standard_deviation_of_their_initial_state_shifts_in_PBEsol_eV": 0.21, "slope_of_the_layer's_initial_state_shifts_along_z_in_PBEsol_eV_per_nm": -0.03, "part of the line that is screening by the other layers, in the continuum model, eV": 0.02}, {"line": "O 1s", "layer": "amorphous Al₂O₃", "inner_atoms": 42, "of_which_a_hole_counts_in_the_mean": 3, "shift_eV": {"HSE06": 0.06, "r²SCAN": 0.11, "PBEsol": 0.1}, "O 1s binding energy from the valence edge of β-Ga₂O₃, eV": {"HSE06": 527.76, "r²SCAN": 528.67, "PBEsol": 528.99}, "standard_deviation_of_their_initial_state_shifts_in_PBEsol_eV": 0.45, "slope_of_the_layer's_initial_state_shifts_along_z_in_PBEsol_eV_per_nm": -0.06, "part of the line that is screening by the other layers, in the continuum model, eV": -0.04}], "the_same_atoms_in_the_clean_stack": [{"atom": "Ga19", "place": "4.0 Å into the β-Ga₂O₃ from interface 2", "bonds_angstrom": {"O94": 1.844, "O100": 1.849, "O102": 1.851, "O68": 1.914}, "iao_charge": 1.14, "Ga 2p shift, eV": {"HSE06": -0.07, "r²SCAN": -0.06, "PBEsol": -0.04}, "parts_of_PBEsol's_shift_eV": {"initial_state": 0.08, "final_state": -0.12}}, {"atom": "O119", "place": "3.4 Å into the β-Ga₂O₃ from interface 2", "bonds_angstrom": {"Ga25": 1.847, "Ga15": 1.937, "Ga10": 2.061, "Ga9": 2.182}, "iao_charge": -0.75, "O 1s shift, eV": {"HSE06": 0.03, "r²SCAN": 0.02, "PBEsol": 0.04}, "parts_of_PBEsol's_shift_eV": {"initial_state": -0.03, "final_state": 0.07}}, {"atom": "O107", "place": "3.1 Å into the β-Ga₂O₃ from interface 2", "bonds_angstrom": {"Ga17": 1.844, "Ga11": 1.959, "Ga12": 1.974}, "bond_angles_degrees": [104, 121, 123], "iao_charge": -0.77, "O 1s shift, eV": {"HSE06": -0.25, "r²SCAN": -0.25, "PBEsol": -0.23}, "parts_of_PBEsol's_shift_eV": {"initial_state": -0.28, "final_state": 0.05}}, {"atom": "O127", "place": "1.2 Å into the β-Ga₂O₃ from interface 2", "bonds_angstrom": {"Al185": 1.909, "Ga7": 2.028, "Ga12": 2.073, "Ga13": 2.099}, "iao_charge": -0.78, "O 1s shift, eV": {"HSE06": -0.19, "r²SCAN": -0.18, "PBEsol": -0.15}, "parts_of_PBEsol's_shift_eV": {"initial_state": -0.2, "final_state": 0.05}}], "with_the_defect": [{"charge": "+2", "net_spin_moment_mu_B": 0, "Fermi levels at which our DFT code's HSE06 has it lowest of the charges that stayed at the defect, in eV over the valence edge of β-Ga₂O₃ where that layer comes nearest, in a gap of 4.19 eV": [0.0, 3.34], "place": "3.1 Å into the β-Ga₂O₃ from interface 2", "new_bonds_angstrom": {"Ga19–O119": 2.19, "O139–Al185": 1.91}, "broken_bonds_angstrom": {"Ga6–O139": 2.6, "O127–Al185": 2.7}, "atoms_with_a_hole": [{"atom": "Ga19", "which": "3.0 Å from the defect's centre", "place": "4.3 Å into the β-Ga₂O₃ from interface 2", "bonds_angstrom": {"O94": 1.812, "O100": 1.826, "O68": 1.837, "O119": 2.189}, "iao_charge": 1.16, "Ga 2p shift, eV": {"HSE06": 1.1, "r²SCAN": 1.08, "PBEsol": 0.96}, "parts_of_PBEsol's_shift_eV": {"initial_state": 1.15, "final_state": -0.19}, "change_eV": {"HSE06": 1.18, "r²SCAN": 1.14, "PBEsol": 1.0}, "parts_of_PBEsol's_change_eV": {"initial_state": 1.06, "final_state": -0.06}, "size_check_eV": -0.03}, {"atom": "O119", "which": "4.8 Å from the defect's centre", "place": "3.5 Å into the β-Ga₂O₃ from interface 2", "bonds_angstrom": {"Ga25": 1.897, "Ga15": 2.084, "Ga10": 2.157, "Ga19": 2.189}, "iao_charge": -0.76, "O 1s shift, eV": {"HSE06": 0.64, "r²SCAN": 0.6, "PBEsol": 0.55}, "parts_of_PBEsol's_shift_eV": {"initial_state": 0.7, "final_state": -0.15}, "change_eV": {"HSE06": 0.61, "r²SCAN": 0.58, "PBEsol": 0.51}, "parts_of_PBEsol's_change_eV": {"initial_state": 0.73, "final_state": -0.22}, "size_check_eV": 0.01}, {"atom": "O107", "which": "2.9 Å from the defect's centre", "place": "3.1 Å into the β-Ga₂O₃ from interface 2", "bonds_angstrom": {"Ga17": 1.868, "Ga12": 1.929, "Ga11": 1.989}, "bond_angles_degrees": [101, 117, 128], "iao_charge": -0.76, "O 1s shift, eV": {"HSE06": 0.72, "r²SCAN": 0.68, "PBEsol": 0.64}, "parts_of_PBEsol's_shift_eV": {"initial_state": 0.63, "final_state": 0.01}, "change_eV": {"HSE06": 0.97, "r²SCAN": 0.93, "PBEsol": 0.86}, "parts_of_PBEsol's_change_eV": {"initial_state": 0.91, "final_state": -0.05}, "size_check_eV": -0.04}, {"atom": "O127", "which": "2.1 Å from the defect's centre", "place": "1.6 Å into the β-Ga₂O₃ from interface 2", "bonds_angstrom": {"Ga12": 1.865, "Ga13": 1.867, "Ga7": 2.054}, "bond_angles_degrees": [104, 110, 130], "iao_charge": -0.75, "O 1s shift, eV": {"HSE06": 0.75, "r²SCAN": 0.71, "PBEsol": 0.7}, "parts_of_PBEsol's_shift_eV": {"initial_state": 0.66, "final_state": 0.04}, "change_eV": {"HSE06": 0.94, "r²SCAN": 0.89, "PBEsol": 0.85}, "parts_of_PBEsol's_change_eV": {"initial_state": 0.87, "final_state": -0.02}, "size_check_eV": -0.04}], "near_atoms_angstrom": {"O127": [0.99, -1.05, -1.53], "Ga13": [-0.72, -1.72, -1.2], "Ga12": [1.66, 0.68, -1.33], "O142": [-1.65, -0.42, -2.22], "O141": [0.47, 1.66, -2.34], "O113": [0.52, -2.85, 0.25], "O118": [2.82, -0.75, 0.28], "O107": [2.14, 2.0, 0.0], "O94": [-0.66, 2.86, 0.24], "O100": [-2.91, 0.75, 0.28], "O104": [-2.18, -2.08, 0.01], "Ga19": [-1.94, 1.99, 1.19], "O74": [1.43, 0.65, 2.8], "O72": [-0.74, -1.44, 2.8], "Ga7": [2.24, -2.4, -0.62], "Ga22": [2.63, -0.56, 2.13], "Ga17": [1.02, 3.15, 0.93], "O119": [-3.39, 3.43, 0.4]}, "PBEsol's initial-state changes of the near atoms' lines, with no hole, eV": {"O127 1s": 0.87, "Ga13 2p": 0.86, "Ga12 2p": 0.97, "O142 1s": 0.72, "O141 1s": 0.84, "O113 1s": 0.42, "O118 1s": 0.5, "O107 1s": 0.91, "O94 1s": 0.77, "O100 1s": 0.78, "O104 1s": 0.8, "Ga19 2p": 1.06, "O74 1s": 0.58, "O72 1s": 0.55, "Ga7 2p": 0.56, "Ga22 2p": 0.53, "Ga17 2p": 0.62}}, {"charge": "0", "net_spin_moment_mu_B": 0, "Fermi levels at which our DFT code's HSE06 has it lowest of the charges that stayed at the defect, in eV over the valence edge of β-Ga₂O₃ where that layer comes nearest, in a gap of 4.19 eV": [3.35, 4.19], "place": "3.1 Å into the β-Ga₂O₃ from interface 2", "atoms_with_a_hole": [{"atom": "Ga19", "which": "1.5 Å from the defect's centre", "place": "3.8 Å into the β-Ga₂O₃ from interface 2", "bonds_angstrom": {"O94": 1.932, "O100": 1.936, "O68": 2.126}, "bond_angles_degrees": [95, 95, 103], "iao_charge": 0.62, "Ga 2p shift, eV": {"HSE06": -1.04, "r²SCAN": -1.0, "PBEsol": -0.87}, "parts_of_PBEsol's_shift_eV": {"initial_state": -0.01, "final_state": -0.86}, "change_eV": {"HSE06": -0.97, "r²SCAN": -0.94, "PBEsol": -0.83}, "parts_of_PBEsol's_change_eV": {"initial_state": -0.09, "final_state": -0.74}, "size_check_eV": -0.02}, {"atom": "O119", "which": "5.0 Å from the defect's centre", "place": "3.4 Å into the β-Ga₂O₃ from interface 2", "bonds_angstrom": {"Ga25": 1.847, "Ga15": 1.929, "Ga10": 2.042, "Ga9": 2.165}, "iao_charge": -0.75, "O 1s shift, eV": {"HSE06": 0.04, "r²SCAN": 0.04, "PBEsol": 0.07}, "parts_of_PBEsol's_shift_eV": {"initial_state": -0.01, "final_state": 0.08}, "change_eV": {"HSE06": 0.02, "r²SCAN": 0.02, "PBEsol": 0.03}, "parts_of_PBEsol's_change_eV": {"initial_state": 0.02, "final_state": 0.01}, "size_check_eV": -0.05}, {"atom": "O107", "which": "3.0 Å from the defect's centre", "place": "3.1 Å into the β-Ga₂O₃ from interface 2", "bonds_angstrom": {"Ga17": 1.86, "Ga11": 1.96, "Ga12": 1.964}, "bond_angles_degrees": [102, 121, 125], "iao_charge": -0.76, "O 1s shift, eV": {"HSE06": -0.28, "r²SCAN": -0.28, "PBEsol": -0.24}, "parts_of_PBEsol's_shift_eV": {"initial_state": -0.17, "final_state": -0.07}, "change_eV": {"HSE06": -0.03, "r²SCAN": -0.03, "PBEsol": -0.01}, "parts_of_PBEsol's_change_eV": {"initial_state": 0.11, "final_state": -0.12}, "size_check_eV": 0.0}, {"atom": "O127", "which": "2.6 Å from the defect's centre", "place": "1.2 Å into the β-Ga₂O₃ from interface 2", "bonds_angstrom": {"Al185": 1.988, "Ga12": 2.018, "Ga13": 2.063, "Ga7": 2.064}, "iao_charge": -0.76, "O 1s shift, eV": {"HSE06": -0.04, "r²SCAN": -0.04, "PBEsol": -0.01}, "parts_of_PBEsol's_shift_eV": {"initial_state": 0.2, "final_state": -0.21}, "change_eV": {"HSE06": 0.15, "r²SCAN": 0.14, "PBEsol": 0.14}, "parts_of_PBEsol's_change_eV": {"initial_state": 0.41, "final_state": -0.27}, "size_check_eV": 0.0}], "near_atoms_angstrom": {"Ga19": [-0.97, 0.97, 0.69], "Ga13": [-0.64, -1.6, -1.06], "Ga12": [1.61, 0.61, -1.21], "O127": [1.21, -1.25, -1.91], "O118": [2.7, -0.66, 0.24], "O142": [-1.57, -0.44, -2.27], "O113": [0.55, -2.75, 0.23], "O141": [0.5, 1.63, -2.35], "O94": [-0.67, 2.83, 0.28], "O100": [-2.85, 0.73, 0.3], "O107": [2.17, 2.06, -0.01], "O104": [-2.2, -2.1, 0.03], "O74": [1.49, 0.63, 2.85], "O72": [-0.7, -1.5, 2.85], "O68": [-1.26, 1.27, 2.77], "Ga7": [2.32, -2.41, -0.61], "Ga22": [2.64, -0.55, 2.11], "O119": [-3.46, 3.53, 0.3]}, "PBEsol's initial-state changes of the near atoms' lines, with no hole, eV": {"Ga19 2p": -0.09, "Ga13 2p": 0.46, "Ga12 2p": 0.47, "O127 1s": 0.41, "O118 1s": 0.19, "O142 1s": 0.23, "O113 1s": 0.2, "O141 1s": 0.25, "O94 1s": -0.22, "O100 1s": -0.24, "O107 1s": 0.11, "O104 1s": 0.08, "O74 1s": -0.03, "O72 1s": -0.04, "O68 1s": -0.38, "Ga7 2p": 0.15, "Ga22 2p": 0.04}}], "agreement_of_the_functionals_on_the_changes": {"margin": 0.1, "all methods": {"on_each_atom's_sign": {"agree": 6, "disagree": 0, "too_close_to_tell": 2}, "on_each_pair's_order": {"agree": 26, "disagree": 0, "too_close_to_tell": 2}}, "r²SCAN against HSE06": {"on_each_atom's_sign": {"agree": 6, "disagree": 0, "too_close_to_tell": 2}, "on_each_pair's_order": {"agree": 26, "disagree": 0, "too_close_to_tell": 2}, "mean_difference": -0.0175, "mean_absolute_difference_as_percent_of_the_mean_size": 4.1, "mean_absolute_difference_in_changes_between_atoms_as_percent_of_their_mean_size": 3.9}, "PBEsol against HSE06": {"on_each_atom's_sign": {"agree": 6, "disagree": 0, "too_close_to_tell": 2}, "on_each_pair's_order": {"agree": 26, "disagree": 0, "too_close_to_tell": 2}, "mean_difference": -0.04, "mean_absolute_difference_as_percent_of_the_mean_size": 13.6, "mean_absolute_difference_in_changes_between_atoms_as_percent_of_their_mean_size": 14.2}}, "median minutes for one hole on 32 CPUs, with each functional starting from the last one's orbitals": {"PBEsol": 5.0, "r²SCAN": 5.6, "HSE06": 34.5}, "run_times": ["single points of the ground state in VASP, in PBEsol, then r²SCAN, then HSE06, 3 runs (269 to 270 atoms): 2,571 to 5,207 s each on 32 vCPUs (AMD EPYC, Intel Xeon).", "single points with a core hole in VASP, in PBEsol, then r²SCAN, then HSE06, 19 runs (269 to 270 atoms): 2,154 to 3,470 s each on 32 vCPUs (AMD EPYC, Intel Xeon)."]}